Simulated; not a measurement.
{"formula": "SiC", "space_group": "P6_3mc", "property": "self-trapping of a carrier as a small polaron", "of": {"carrier": "electron"}, "method": {"name": "r²SCAN supercell at one k-point, searched from several distortions in PBEsol, with the carrier's self-interaction avoided by taking its energy from an orbital of the distorted, neutral cell and its forces from a run with a twentieth of it", "program": "VASP 6.6.1, with our DFT code for the permittivities", "known_error": "In 34 cases in oxides and halides, of which only three were free holes, it agreed with measurement on whether a carrier traps itself."}, "notes": ["A starting distortion around a single atom was calculated for Si, and for no other element. A lower state may have been missed, since the starting structures covered three of the eight sites of Si.", "Only a few of the crystal's bonds and sites were distorted, so a trap elsewhere isn't ruled out.", "The remaining notes are on the crystal's structure and ground state.", "The gap in r²SCAN is typically 20 to 30% too narrow, by our tests."], "caution": "The crystal's structure or ground state is in some doubt; see the notes after the results.", "values": {"trapping_energy_eV": 0.0}, "structure": {"cell": {"a": 3.078, "c": 40.289}, "sites": [["Si", "2a", 0, 0, 0], ["Si", "2a", 0, 0, 0.125], ["Si", "2a", 0, 0, 0.2501], ["Si", "2b", "1/3", "2/3", 0.0625], ["Si", "2b", "1/3", "2/3", 0.3125], ["Si", "2b", "1/3", "2/3", 0.4376], ["Si", "2b", "1/3", "2/3", 0.6876], ["Si", "2b", "1/3", "2/3", 0.8751], ["C", "2a", 0, 0, 0.0469], ["C", "2a", 0, 0, 0.1719], ["C", "2a", 0, 0, 0.297], ["C", "2b", "1/3", "2/3", 0.1095], ["C", "2b", "1/3", "2/3", 0.3594], ["C", "2b", "1/3", "2/3", 0.4844], ["C", "2b", "1/3", "2/3", 0.7346], ["C", "2b", "1/3", "2/3", 0.9221]], "relaxed_in": "r²SCAN", "starting_structure": "a calculated one from the Materials Project"}, "ground_state": {"method": "r²SCAN", "program": "our DFT code", "energy_above_hull_meV_per_atom": 0, "magnetic_order": "none"}, "notes_on_the_results": {"notes": ["The supercell has 288 atoms, and its images lie 9.2 Å apart. In that cell, at one mean-value k-point, away from Γ, VASP relaxed four starting distortions with PBEsol, in which none bound the electron, and then the likeliest of them with r²SCAN. In r²SCAN, at that k-point, the undistorted cell's lowest empty orbital is 54% on C and 46% on Si, counting only what lies within spheres about the atoms, which would miss much of it if it is s-like.", "No self-trapped electron was found. From the likeliest starting structure it spread too far to count as localised in both functionals, even when the forces that it exerts on the atoms were artificially increased. So the trapping energy is given as 0. A large polaron, wider than the cell, isn't ruled out.", "The remaining notes are on the crystal's structure and ground state.", "One structure of this formula that might lie lower, SiC (a second form in space group R3m, with 98 atoms in its primitive cell), went uncalculated, so the energy above the hull may be too low."]}, "run_times": {"this_property": ["Our DFT code, r²SCAN single point (32 atoms, 64 k-points): 8 s on 4 vCPUs (AMD EPYC).", "Our DFT code, r²SCAN DFPT Γ-point phonons, permittivity and Born charges with their ground state (32 atoms, 64 k-points, further k-points of its own for the field's response): 94 s on 16 vCPUs (AMD EPYC)."]}}